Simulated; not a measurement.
{"formula": "CrMn2Co", "space_group": "Fm-3m", "property": "magnetic moments under pressure", "method": {"name": "r²SCAN, from cells of slightly less and more volume with the shape and atoms relaxed, at 0 K", "program": "dft", "known_error": "In our tests of r²SCAN on three strongly magnetic metals, the net moment's fall with pressure was within 12% of the measured one in two of them, but three times too small in YFe₂, and in 29 crystals whose d ln m/d ln V was 1 or more, another meta-GGA found no magnetic order in half, and typically differed by a factor of two in the rest."}, "notes": ["r²SCAN can give V, Cr or Mn moments that are too large, or that the real metal lacks, and may then make it far too soft. In one test, on ten metals in which a third or more of the atoms were of those elements and had at least 1 μB, three bulk moduli were 24 to 43% below the measured ones, and the rest within 18%.", "The remaining notes are on the crystal's structure and ground state.", "r²SCAN puts the magnetic metals Cr, Fe and Co too low in energy beside many of their compounds, so one that has been made can seem unstable, most of all where that element is among its competing phases.", "r²SCAN can give a metal moments that are too large, or that the real one lacks, and can choose the wrong order.", "r²SCAN's large moments on Mn made several metals' volumes over 5% too large in our tests."], "values": {"log_moment_slope_with_log_volume": 0.85, "hydrostatic_bulk_modulus_GPa": 113}, "structure": {"cell": {"a": 5.88}, "sites": [["Cr", "4a", 0, 0, 0], ["Mn", "8c", 0.25, 0.25, 0.25], ["Co", "4b", 0.5, 0.5, 0.5]], "relaxed_in": "r²SCAN", "starting_structure": "a calculated one from the Open Quantum Materials Database"}, "ground_state": {"method": "r²SCAN", "program": "dft", "energy_above_hull_meV_per_atom": 2, "magnetic_order": "ferrimagnetic"}, "notes_on_the_results": {"notes": ["With 2% less and more volume (steps of 0.02 in ln V), and the shape and atoms relaxed, in the same magnetic order, the pressure changes by +2.35 and −2.17 GPa, which is a bulk modulus of 113 GPa.", "The integral of the spin density's size, which is 2.99 μB per atom, changes by −1.75% when squeezed and by +1.66% when stretched, so d ln m/d ln V is 0.85. The net moment doesn't change."]}, "run_times": {"this_property": ["r²SCAN relaxation in a fixed cell, 3 runs (4 atoms, 16×16×16 k-mesh, spin-polarised, 1 step): 8 to 9 s each on 16 vCPUs (AMD EPYC), summing to 26 s."]}}